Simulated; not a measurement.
{"formula": "Sr2MnHfO6", "space_group": "P4/mmm", "property": "electric field gradients and quadrupole couplings", "method": {"name": "r²SCAN+U (U = 1.7 eV on Mn)", "program": "dft", "known_error": "In our tests on 74 crystals, none a known magnet or with a U, 83 quadrupole couplings lay typically 10% from the measured ones, but small ones can be far off, and in four salts with nearly degenerate d orbitals Fe's Mössbauer splittings were mostly 1.6 to 3 times too large."}, "notes": ["The gradients are for atoms at rest. Vzz is the tensor's principal value of largest size. A coupling is the size of eQVzz/h, for the isotope's tabulated quadrupole moment Q (Stone, IAEA, INDC(NDS)-0833, 2021). A site's number counts its element's sites in the structure's order.", "Spin–orbit coupling is left out, which can move the gradients at and beside Hf. In our tests it moved some heavy elements' by next to nothing, and Bi's in Bi₂Se₃ by over half.", "The gradients are those of the magnetic state, whose order, uneven filling of the orbitals or slight distortion can give a site a gradient or an asymmetry that the structure's symmetry forbids. Where it makes a site's atoms differ, the largest is given. An NQR line leaves out the hyperfine field of that order, which would split it.", "The remaining notes are on the crystal's structure and ground state.", "In our tests on oxides, the gap in r²SCAN with a U missed measured ones by 0.5 eV on average, and was about as often too wide as too narrow.", "r²SCAN+U can choose the wrong magnetic order, or give one to a crystal that really has none."], "caution": "The crystal's structure or ground state is in some doubt; see the notes after the results.", "values": {"sites": {"Sr": {"Vzz_1e21_V_per_m2": 0.156, "asymmetry": 0.0, "isotope": "87Sr", "quadrupole_coupling_size_MHz": 1.15, "highest_NQR_line_MHz": 0.192}, "Mn": {"Vzz_1e21_V_per_m2": -10.7, "asymmetry": 0.0, "Vzz_axis": "along c (towards a neighbouring O)", "isotope": "55Mn", "quadrupole_coupling_size_MHz": 85.1, "highest_NQR_line_MHz": 25.5}, "Hf": {"Vzz_1e21_V_per_m2": 33.7, "asymmetry": 0.0, "isotope": "177Hf", "quadrupole_coupling_size_MHz": 2749, "highest_NQR_line_MHz": 589}, "O1": {"Vzz_1e21_V_per_m2": -2.63, "asymmetry": 0.65, "isotope": "17O", "quadrupole_coupling_size_MHz": 1.63, "highest_NQR_line_MHz": 0.456}, "O2": {"Vzz_1e21_V_per_m2": 13.9, "asymmetry": 0.2, "isotope": "17O", "quadrupole_coupling_size_MHz": 8.62, "highest_NQR_line_MHz": 2.56}, "O3": {"Vzz_1e21_V_per_m2": 6.12, "asymmetry": 0.0, "isotope": "17O", "quadrupole_coupling_size_MHz": 3.79, "highest_NQR_line_MHz": 1.14}}}, "structure": {"cell": {"a": 4, "c": 7.856}, "sites": [["Sr", "2g", 0, 0, 0.2344], ["Mn", "1c", 0.5, 0.5, 0], ["Hf", "1d", 0.5, 0.5, 0.5], ["O", "2e", 0, 0.5, 0.5], ["O", "2f", 0, 0.5, 0], ["O", "2h", 0.5, 0.5, 0.2353]], "relaxed_in": "r²SCAN+U (U = 1.7 eV on Mn)", "starting_structure": "a guess, made by putting other elements into a known structure and scaling its cell"}, "ground_state": {"method": "r²SCAN+U", "program": "dft", "energy_above_hull_meV_per_atom": 69, "magnetic_order": "antiferromagnetic"}, "notes_on_the_results": {"notes": ["By Löwdin's projections, Mn's d orbitals hold 4.96 electrons, and dxy + dx²−y² − (dxz + dyz)/2 − dz² is −0.09, with z along the axis of Vzz. These counts move charge from anions to cations, so they compare only between sites with like neighbours, and to about 0.03 electron. A positive imbalance makes Vzz more positive, but uneven p orbitals, which aren't counted, often outweigh it.", "The remaining notes are on the crystal's structure and ground state.", "The crystal lies 69 meV per atom above another structure of this formula, one built by analogy with a form of Sr₂MnMoO₆, in space group I4/m.", "The electrons with a U may settle in several states, and this is the lowest that a search found in this cell."]}, "run_times": {"this_property": ["r²SCAN+U single point with electric field gradients (20 atoms, 512 k-points, spin-polarised): 70 s on 16 vCPUs (Intel Xeon).", "r²SCAN+U single point (20 atoms, 512 k-points, spin-polarised): 36 s on 16 vCPUs (AMD EPYC).", "Together these used 28 vCPU-minutes."]}}